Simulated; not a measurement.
{"formula": "Y5Te5Se2", "space_group": "C2/m", "property": "relaxed structure and formation energy", "method": {"name": "r²SCAN+rVV10", "program": "dft"}, "notes": ["A learned potential took the relaxation's first steps, and DFT finished it. No distortion of lower symmetry was looked for, except any that an order of spins or orbitals brings, so the crystal may be unstable against one.", "The values with spin–orbit coupling rest on a further run, with no atom moved. All the others leave it out.", "The hull is built from a list of measured and predicted phases of these elements, in the same method. Most of those were relaxed by a learned potential and then loosely by DFT, which in a few left the potential's cell as it was.", "In our tests the cohesive energies of 22 transition metals missed by 0.4 eV per atom on average, and a compound carries its elements' errors in proportion.", "The states at the Fermi level are averaged over about 0.1 eV.", "A label such as Y1 counts that element's sites, in the structure's order.", "The formation energy is relative to hcp Y (ferromagnetic in r²SCAN+rVV10, unlike the real metal; the moments lower that metal by about 40 meV per Y atom), trigonal Te and trigonal Se.", "Our list of phases has no other structure of this formula, so none was compared."], "structure": {"cell": {"a": 14.055, "b": 4.185, "c": 12.671, "beta": 105.61}, "sites": [["Y", "2a", 0, 0, 0], ["Y", "4i", 0.109, 0, 0.4093], ["Y", "4i", 0.3154, 0, 0.1938], ["Te", "2d", 0, 0.5, 0.5], ["Te", "4i", 0.2525, 0, 0.6468], ["Te", "4i", 0.3369, 0, 0.9476], ["Se", "4i", 0.0383, 0, 0.7904]], "relaxed_in": "r²SCAN+rVV10", "before_relaxation": {"source": "a calculated one from the Alexandria database", "space_group": "C2/m", "cell": {"a": 14.144, "b": 4.207, "c": 12.75, "beta": 105.51}, "sites": [["Y", "2a", 0, 0, 0], ["Y", "4i", 0.1091, 0, 0.4091], ["Y", "4i", 0.3151, 0, 0.194], ["Te", "2d", 0, 0.5, 0.5], ["Te", "4i", 0.252, 0, 0.6468], ["Te", "4i", 0.3364, 0, 0.9483], ["Se", "4i", 0.0389, 0, 0.7904]]}}, "values": {"formation_energy_eV_per_atom": -1.798, "energy_above_hull_meV_per_atom": 33, "cohesive_energy_eV_per_atom": 5.1, "band_gap_eV": 0.0, "states_at_fermi_level_per_eV_per_atom": 0.16, "unenhanced_sommerfeld_coefficient_mJ_per_K2_per_mol_of_atoms": 0.38, "density_g_per_cm3": 5.74, "volume_Å3_per_atom": 29.91, "magnetic_order": "none", "formation_energy_with_spin_orbit_eV_per_atom": -1.791, "band_gap_with_spin_orbit_eV": 0.0, "states_at_fermi_level_with_spin_orbit_per_eV_per_atom": 0.16, "dimensions_of_bonding": 3, "is_polar": false, "nearest_neighbours_Å": {"Y–Se": 2.81, "Y–Te": 3.0}, "neighbours": {"Y1": "2 Se at 2.85 Å and 4 Te at 3.04 Å [YSe₂Te₄ octahedron, angles 83 to 97°]", "Y2": "1 Se at 2.81 Å and 5 Te (2 at 3.00, 2 at 3.07 and 1 at 3.14 Å) [YSeTe₅ octahedron, angles 84 to 99°]", "Y3": "2 Se at 2.90 Å and 6 Te (5 at 3.18 to 3.23 and 1 at 4.05 Å)", "Te1": "6 Y (4 at 3.00 and 2 at 4.05 Å)", "Te2 and Te3": "5 Y at 3.04 to 3.23 Å", "Se": "4 Y (1 at 2.81, 1 at 2.85 and 2 at 2.90 Å)"}, "lowest_mixture_of_other_formulas": [{"formula": "Y2Te3", "space_group": "Fddd", "share_of_atoms": 0.694, "formation_energy_eV_per_atom": -1.685, "structure_is_from": "the Materials Project"}, {"formula": "Y5Se6", "space_group": "C2/m", "share_of_atoms": 0.306, "formation_energy_eV_per_atom": -2.163, "structure_is_from": "Alexandria"}], "energy_above_that_mixture_meV_per_atom": 33}, "notes_on_the_results": {"notes": ["Through its 4 Te and 2 Se, Y1 shares edges with 8 Y, and corners with 6 Y (Y–Se/Te–Y 124 to 158°). Through its 5 Te and 1 Se, Y2 shares edges with 10 Y, and corners with 5 Y (Y–Se/Te–Y 124 to 180°). Through its 6 Te and 2 Se, Y3 shares faces with 2 Y, edges with 10 Y, and corners with 5 Y.", "No lower state came from starting with parallel spins."], "on_the_method": {"known_error": "On compounds with a large volume per atom in our tests, it missed measured formation enthalpies by 0.06 eV per atom and volumes by 1.7% on average. Its competing phases and elements may have used any of our builds. Put on one zero, their energies agreed within 0.13 meV per atom in nine of ten, but about one magnetic run in fifty ended in another state."}}, "run_times": {"relaxation_and_ground_state": ["The learned potential PET-MAD, first guess at the structure, which DFT may not use (12 atoms): 19 s on 4 vCPUs (AMD EPYC).", "r²SCAN+rVV10 single point (12 atoms, 36 k-points, spin-polarised): 20 s on 4 vCPUs (AMD EPYC).", "r²SCAN+rVV10 single point, 4 runs (12 atoms): from 6 s (120 k-points, light settings) to 14 s (288 k-points) on 16 vCPUs (AMD EPYC), summing to 42 s.", "r²SCAN+rVV10 relaxation (12 atoms, 120 k-points, 5 steps): 12 s on 16 vCPUs (AMD EPYC).", "r²SCAN+rVV10 single point with band energies (12 atoms, 120 k-points, bands at 180 k-points): 31 s on 16 vCPUs (Intel Xeon).", "r²SCAN+rVV10 single point with density of states (12 atoms, 81 k-points, 648-point k-mesh for the density of states): 14 s on 16 vCPUs (AMD EPYC).", "r²SCAN+rVV10+SOC single point with density of states (12 atoms, 81 k-points, 648-point k-mesh for the density of states): 45 s on 16 vCPUs (AMD EPYC).", "Together these used 41 vCPU-minutes."]}}